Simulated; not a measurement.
{"formula": "Cs2Zn3SiAs4", "space_group": "C222", "property": "refractive index and optical absorption", "method": {"name": "r²SCAN+rVV10 by independent particles, moved to HSE06's gap, without excitons, local fields, phonons or spin–orbit coupling", "program": "dft", "known_error": "In our tests on 54 crystals with direct gaps over 1.2 eV, it missed the refractive index measured below the gap by 3% on average, while Abbe numbers were about a quarter too high, and absorption near the edge was often only half the measured."}, "caution": "Some of these results are doubtful; see the notes after them.", "structure": {"cell": {"a": 5.771, "b": 15.145, "c": 5.755}, "sites": [["Cs", "4k", 0.25, 0.25, 0.2392], ["Zn", "2a", 0, 0, 0], ["Zn", "2b", 0, 0.5, 0], ["Zn", "2c", 0.5, 0, 0.5], ["Si", "2d", 0, 0, 0.5], ["As", "8l", 0.2347, 0.0977, 0.7337]], "relaxed_in": "r²SCAN+rVV10", "starting_structure": "a calculated one, made by putting other elements into a structure from the Materials Project or the Crystallography Open Database and relaxing it with the learned potential PET-OMat"}, "values": {"refractive_index_at_long_wavelengths": 2.9, "electronic_permittivity": 8.42, "refractive_index_at_589_nm": 3.26, "refractive_index_at_589_nm_by_polarisation": {"along a": 3.42, "along b": 2.92, "along c": 3.43}, "birefringence_at_long_wavelengths": 0.285, "birefringence_at_589_nm": 0.508, "abbe_number": null, "onset_of_direct_absorption_at_1_per_μm_eV": 1.92, "onset_above_band_gap_eV": 1.13, "onset_of_direct_absorption_at_10_per_μm_eV": 2.7, "direct_absorption_at_589_nm_per_μm": 1.8, "efficiency_of_an_ideal_solar_cell_0.5_μm_thick_by_direct_absorption_percent": 11.7}, "ground_state": {"method": "r²SCAN+rVV10", "program": "dft", "energy_above_hull_meV_per_atom": 0, "magnetic_order": "none"}, "notes_on_the_results": {"notes": ["Every transition is moved up by 0.40 eV, which makes the least direct gap 0.79 eV, as in HSE06. That is also its band gap.", "The transition across r²SCAN+rVV10's least direct gap, at Γ, is weak: its Kane energy 2|p|²/m is 0.04 eV, as a mean over polarisations (0.12 along a, 0.00 along b and 0.00 along c). The first transition at that point whose mean Kane energy is 1 eV or more lies 2.04 eV higher.", "Direct absorption that is under 1 per μm, but can still matter in a thick piece, begins at the least direct gap of 0.79 eV.", "Some polarisation reaches 1 per μm at 1.86 eV, and at 2.31 eV all of them do, a spread of 0.45 eV. By axis, it is first reached at 1.86 eV along a, 2.31 eV along b and 1.89 eV along c.", "Up to 8 eV, the mean ε₂, smoothed by 0.1 eV, has a peak of 16 at 4.7 eV.", "Light of 589 nm lies above the direct gap, so the index there is the real part of a complex one, which we haven't tested and which can change fast with the wavelength. The mean index rises by 0.4268 from 656 to 486 nm, for an Abbe number of 5.3, which doesn't count, since the crystal absorbs at or near those wavelengths.", "Sunlight (AM1.5G) offers 55.0 mA/cm² above the band gap of 0.79 eV, of which a film 500 nm thick on a mirror, with no reflection at its front, absorbs 25.9. With only the radiative loss of a perfect absorber with that gap, a film's efficiency would be 11.7%. That is as uncertain as the absorption near the edge.", "The shift exceeds the gap that it corrects, so the strength of the absorption near the edge is uncertain.", "Spin–orbit coupling, which is left out, narrows the band gap by 0.08 eV, and may move the onsets by as much.", "The onsets share the error of HSE06's gap. In our tests on 27 semiconductors to which it gave under 1 eV, HSE06 missed the measured gap by 0.2 eV on average.", "The remaining notes are on the crystal's structure and ground state.", "In r²SCAN+rVV10, a gap as narrow as this crystal's is often half the real one, or less."]}, "run_times": {"this_property": ["HSE06 single point with band energies (10 atoms, 75 k-points, bands at 3 k-points): 28 s on 16 vCPUs (Intel Xeon).", "r²SCAN+rVV10 single point with independent-particle optics (10 atoms, 144 k-points, 72-point k-mesh for the optics, 106 bands, k·p interpolation between the k-points): 51 s on 4 vCPUs (AMD EPYC).", "r²SCAN+rVV10 single point with independent-particle optics (10 atoms, 144 k-points, 1 k-point for the optics, 14 empty bands): 37 s on 4 vCPUs (AMD EPYC).", "Together these used 13 vCPU-minutes."]}}